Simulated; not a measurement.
{"formula": "Sc2RhGa", "space_group": "P4/mmm", "property": "optical response and colour of a metal", "method": {"name": "r²SCAN", "program": "dft", "known_error": "In our tests on 21 metals, its reflectance near 633 nm missed the measured one by 4 percentage points in the median, but by 19 to 28 in copper, TiN and AuAl₂, and in an earlier test by 38 in VN."}, "notes": ["The spectrum is that of independent particles, without local fields or spin–orbit coupling. The free electrons' damping isn't calculated, but taken as 0.1 eV. The transitions between bands are smeared by 0.1 eV, and their lifetimes, which would smooth peaks and dips, are left out.", "A reflectance is a flat surface's at normal incidence, and the colour is that of its mirror reflection in daylight. They and ε are means over polarisations. The film is free-standing and has that mean ε, and the sunlight is AM1.5G. The sphere is far smaller than the wavelength, and a value for a range is a mean over photon energy.", "The lowest plasmon is taken as the first energy at which ε₁ rises through zero with an ε₂ under 2, or under 5 if that zero is sharp. The strongest peak of energy loss can lie far higher. Over 8 eV ε₁ often grazes zero, so the plasmon can be many eV wide, and another zero could have counted. Its energy hasn't been tested against measurement."], "values": {"unscreened_plasma_energy_of_free_electrons_eV": 4.69, "least_unscreened_plasma_energy_over_polarisations_eV": 4.61, "polarisation_of_plasmon_and_onset": "none, as they are those of the mean ε", "lowest_plasmon_eV": 13.62, "interband_onset_eV": null, "reflectance_percent": {"450 nm": 45, "550 nm": 49, "633 nm": 52, "650 nm": 52}, "permittivity_at_633_nm": {"ε1": -0.35, "ε2": 17}, "interband_ε2": {"0.5 eV": 19, "0.75 eV": 16, "1 eV": 23, "1.25 eV": 39, "1.5 eV": 25, "2 eV": 17, "3 eV": 11, "5 eV": 11}, "plasmonic_quality_−ε1/ε2_at_633_nm": 0.02, "colour_CIELAB": {"L*": 75, "a*": 1, "b*": 4, "C*": 4}, "sunlight_absorbed_by_an_opaque_piece_percent": 45, "daylight_through_a_10_nm_film_percent": 28, "width_of_hyperbolic_range_eV": 0.0, "absorption_of_a_small_sphere_in_water_um2_per_um3": {"400 to 700 nm": 17, "700 to 1350 nm": 5.3}, "mean_interband_ε2_from_800_to_2500_nm": 25}, "structure": {"cell": {"a": 3.277, "c": 6.579}, "sites": [["Sc", "2g", 0, 0, 0.238], ["Rh", "1c", 0.5, 0.5, 0], ["Ga", "1d", 0.5, 0.5, 0.5]], "relaxed_in": "r²SCAN", "starting_structure": "a calculated one, made by putting other elements into a structure from the Materials Project or the Crystallography Open Database and relaxing it with the learned potential PET-OMat"}, "ground_state": {"method": "r²SCAN", "program": "dft", "energy_above_hull_meV_per_atom": 24, "magnetic_order": "none"}, "notes_on_the_results": {"notes": ["The free electrons' plasma energy is 4.69 eV (4.6 across c and 4.8 along c). The mean ε₁ first rises through zero at 0.85 eV, but with an ε₂ of 21 that is too damped to count as a plasmon. The lowest zero that is sharp, or has little loss, is the plasmon at 13.62 eV.", "Up to 8 eV, the mean ε₂ of the transitions between bands has local peaks of 39 at 1.2 eV and 18 at 4.5 eV. It is already over 1 at 0.3 eV, the lowest energy that is looked at, so no onset is given. A clear window, in which it stays under 1 just above the plasmon, is looked for only where the plasmon lies under 5 eV.", "At 633 nm, by axis, ε is −0.93 + 18i across c and 0.81 + 16i along c. Depending on the polarisation, it reflects 53% across c and 49% along c, a contrast of 4 points.", "The absorption of a small sphere of it in water has no strong, clear peak between 0.5 and 5 eV, but rises to 49 μm² per μm³ by 5 eV. The sphere's plasmon needs ε₁ near −3.5 and a small ε₂.", "From 2.74 eV to 3.17 eV, ε₁ is negative for one polarisation and positive for another, and that is the widest of several such stretches. But to count as hyperbolic it has to be larger in size than ε₂ in both, and no such range is 0.05 eV wide. Within that stretch it comes nearest at 3.00 eV, where ε is 2.4 + 11i across c and −1.6 + 11i along c."]}, "run_times": {"this_property": ["r²SCAN single point with independent-particle optics (4 atoms, 800 k-points, 400-point k-mesh for the optics, 65 bands, k·p interpolation between the k-points): 27 s on 4 vCPUs (AMD EPYC)."]}}